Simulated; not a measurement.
{"formula": "Ba2ZnBi5", "space_group": "I4mm", "property": "electric field gradients and quadrupole couplings", "method": {"name": "r²SCAN+rVV10", "program": "dft", "known_error": "In our tests on 74 crystals, 83 quadrupole couplings of various elements lay typically 10% from the measured ones, and within 25% four times in five, though small ones can be far off."}, "notes": ["The gradients are for atoms at rest. Vzz is the tensor's principal value of largest size. A coupling is the size of eQVzz/h, for the isotope's tabulated quadrupole moment Q (Stone, IAEA, INDC(NDS)-0833, 2021, and for Bi arXiv:2503.19488). A site's number counts its element's sites in the structure's order. The gradients are calculated with harder PAW data than usual, which can change the gradients at elements other than Bi by about a tenth.", "Spin–orbit coupling is left out, which can move the gradients at and beside Bi. In our tests it moved some heavy elements' by next to nothing, and Bi's in Bi₂Se₃ by over half."], "caution": "Some of these results are doubtful; see the notes after them.", "structure": {"cell": {"a": 7.257, "c": 10.366}, "sites": [["Ba", "4b", 0, 0.5, 0], ["Zn", "2a", 0, 0, 0.1728], ["Bi", "2a", 0, 0, 0.4849], ["Bi", "8c", 0.2336, 0.2336, 0.749]], "relaxed_in": "r²SCAN+rVV10", "starting_structure": "a calculated one from the Alexandria database"}, "values": {"sites": {"Ba": {"Vzz_1e21_V_per_m2": 4.54, "asymmetry": 0.27, "isotope": "137Ba", "quadrupole_coupling_size_MHz": 25.9, "highest_NQR_line_MHz": 13.1}, "Zn": {"Vzz_1e21_V_per_m2": 6.39, "asymmetry": 0.0, "isotope": "67Zn", "quadrupole_coupling_size_MHz": 18.8, "highest_NQR_line_MHz": 5.65}, "Bi1": {"Vzz_1e21_V_per_m2": 63.2, "asymmetry": 0.0, "Vzz_axis": "along c (towards a neighbouring Zn)", "isotope": "209Bi", "quadrupole_coupling_size_MHz": 645, "highest_NQR_line_MHz": 107}, "Bi2": {"Vzz_1e21_V_per_m2": 59.9, "asymmetry": 0.92, "Vzz_axis": "at 28° to its shortest bond (to Zn)", "isotope": "209Bi", "quadrupole_coupling_size_MHz": 611, "highest_NQR_line_MHz": 94.5}}}, "ground_state": {"method": "r²SCAN+rVV10", "program": "dft", "energy_above_hull_meV_per_atom": 118, "magnetic_order": "none"}, "notes_on_the_results": {"notes": ["By Löwdin's projections, Bi1's p orbital along the axis of Vzz holds 0.97 electrons, and the two across it 1.13 each on average; Bi2's p orbital along the axis of Vzz holds 1.00 electrons, and the two across it 1.20 each on average. These counts move charge from anions to cations, so they compare only between sites with like neighbours, and to about 0.03 electron. In our tests such counts followed large changes of a gradient, but not always those of about 10%.", "At Ba and Zn, a coarser mesh of k-points may change the gradient by up to a quarter, or by 0.04 × 10²¹ V/m² where it is small.", "Where the asymmetry is near 1, Vzz's sign and axis say little.", "The remaining notes are on the crystal's structure and ground state.", "Spin–orbit coupling takes the ground state's density of states at the Fermi level from 0.43 to 0.58 per eV per atom."]}, "run_times": {"this_property": ["r²SCAN+rVV10 single point with electric field gradients, 2 runs (8 atoms, 800 eV cutoff): 46 s (9×9×9 k-mesh) and 94 s (1,568 k-points) on 16 vCPUs (AMD EPYC).", "r²SCAN+rVV10 single point (8 atoms, 7×7×7 k-mesh): 38 s on 4 vCPUs (AMD EPYC).", "Together these used 40 vCPU-minutes."]}}